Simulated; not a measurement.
{"material": "amorphous SiO₂/largely crystalline HfO₂ with an oxide layer of 50% Be and 50% Mg, at 10.9×10¹⁴ cations/cm²", "family": "thinner and thicker dipole layers between amorphous silica and largely crystalline hafnia", "design": {"dopant": "Be", "codopant": "Mg", "share": 50, "cations": 12}, "added_cations_1e14_per_cm2": {"Be": 5.44, "Mg": 5.44}, "method": "Learned potentials made this structure. NEP89 quenched the two films, and PET-MAD relaxed them, and then, with every mass set to 25 u, melted the middle of the stack at 5000 K, held it at 3200 K for 4.5 ps, cooled it to 1400 K in 9 ps and then to 100 K, and relaxed it. r²SCAN at 500 eV (PAW, Γ point, dipole correction) then relaxed it for up to 12 steps, towards 0.12 eV/Å. Atoms tagged 0 stayed where the potentials put them, and those tagged 2 moved as one body. The undoped stacks' and crystalline oxides' values were calculated beforehand in the DFT code, with the same PAW files. A threshold shift is the vacuum step of a blank, which is the same stack with a layer of HfO₂, less this stack's. The blank's layer has as many cations as this one. What HSE06 adds to the blank is taken from a blank with eight. No cell was tested for whether bonds still join the silica to the hafnia.", "check_against_measurements": "At this dose the method failed its check. With La, Al and Y, mean shifts from the blank were 0.37 V off, where predicting no shift gives 0.29, though the three came out in the measured order. From the stack with no layer, which wasn't the check's zero, they were 0.20 V off. The measured values were interpolated or scaled from other doses, and the other elements and quantities are unchecked at this one. No measured shift was compared for Be. Measured with Mg alone, in other stacks: −0.2 V (Ritzenthaler et al., ICICDT 2015) and −0.5 V (Sato et al., VLSI Symposium 2008), both at unknown doses.", "limits": "There is no silicon channel, gate metal or fixed charge, and the layer was put at the interface by hand. The potentials have no explicit long-range electrostatics. PET-MAD's energies favour large dipoles more than r²SCAN's do, so it probably exaggerates differences between layers. The slab's free faces can set its gap. The melt's height is fixed by an assumed volume for each oxide, which the added thickness mostly repeats.", "note": "This is one small glass. Its step scatters from glass to glass by 0.6 to 1.2 V, depending on the layer, so only the mean of many is a prediction. A state's shares are as the DFT code divides it among the atoms, and another division would give other shares.", "zero_of_the_shifts": "The blank only adds HfO₂ to HfO₂, which should shift nothing, yet its vacuum step lies 0.41 ± 0.05 V from that of the stack with no layer, for an unknown cause. So the zero of these shifts is unsure by about that much, and those from the blank were mostly more negative than the measured ones. This layer's mean shift is negative from the blank and positive from the stack with no layer, so the calculation doesn't show which way it moves a threshold.", "threshold_shift_of_all_cells_V": {"mean": -0.399, "standard_error": 0.084, "cells": 128, "mean_from_the_stack_with_no_layer": 0.011}, "r2SCAN": {"vacuum_step_hafnia_less_silica_eV": -0.524, "slab_gap_eV": 4.516, "highest_filled_state_shares": {"O": 0.95, "Si": 0.0, "Hf": 0.05, "Be": 0.0, "Mg": 0.0}, "lowest_empty_state_shares": {"O": 0.6, "Si": 0.15, "Hf": 0.03, "Be": 0.1, "Mg": 0.12}, "threshold_shift_V": -1.04, "largest_force_left_eV_per_angstrom": 0.072, "dopants": {"Be": {"effective_coordination_number": 2.95, "oxygen_bond_angstrom": 1.544, "share_of_its_oxygens_on_Si": 0.89, "share_of_its_oxygens_on_Hf": 0.22}, "Mg": {"effective_coordination_number": 4.05, "oxygen_bond_angstrom": 1.995, "share_of_its_oxygens_on_Si": 0.82, "share_of_its_oxygens_on_Hf": 0.27}}, "Si_O_Si_bridges": 37, "oxygens_on_one_Si": 23, "O_O_bonds": 0}, "structure_from_the_learned_potentials": {"cell_angstrom": [10.5, 10.5, 29.0], "elements": "O O O O O O Si O O O O O Si Si O O Si O O Si O O Si Si O O O Si O Si Si O O O O O Si O O O Si O O Si Si Si O Si Si Si Si Si O O Si Si O O O O O Si O O Si O O O O O O O Hf O Hf Hf O Hf Hf Hf O Hf O O O O O O O Hf Hf O Hf Hf O O O O Hf O O O Hf O O O O Hf O O O O O Hf O O O Hf Hf Hf O Hf O O O Hf Hf O O O O O O O O O O Hf Hf O O O Hf O O Be Mg Mg O Mg O Mg O O Be O O Be O Mg Be Mg Be O O O Be O", "tags": "110111010000111101000011111101010110011010100010111110011111100110000001211121212222122121212111212211212112111221112111122221221122122221211122111111111111111111111111", "positions_angstrom": [[4.58, 0.974, 15.921], [7.706, 4.153, 14.478], [5.738, 10.232, 6.522], [4.606, 7.386, 13.586], [2.743, 5.093, 10.242], [4.902, 2.085, 10.181], [6.43, 6.566, 7.75], [4.858, 5.969, 11.441], [1.25, 0.537, 7.635], [0.655, 1.933, 5.515], [3.642, 8.702, 6.96], [6.142, 5.999, 9.272], [6.378, 5.526, 10.801], [3.518, 6.434, 10.504], [10.048, 1.404, 9.344], [6.874, 1.258, 11.77], [0.728, 7.141, 8.151], [2.276, 1.938, 9.716], [9.621, 7.134, 5.605], [8.644, 1.46, 8.49], [10.139, 5.967, 7.909], [3.02, 0.403, 5.842], [3.634, 4.829, 15.426], [0.94, 10.246, 12.89], [7.533, 0.241, 14.196], [7.485, 9.032, 12.15], [0.396, 6.577, 12.176], [3.882, 2.401, 16.258], [0.461, 9.756, 5.41], [6.805, 10.364, 12.702], [0.999, 1.764, 8.672], [3.823, 4.888, 13.808], [2.16, 6.698, 7.499], [0.908, 7.433, 9.717], [8.433, 6.146, 16.081], [4.944, 6.432, 7.036], [1.363, 0.512, 6.019], [7.568, 2.318, 9.395], [6.44, 8.11, 15.365], [7.773, 0.113, 8.263], [3.747, 0.943, 9.872], [8.379, 9.39, 6.093], [8.131, 6.891, 13.822], [7.14, 9.61, 7.15], [4.124, 10.233, 6.9], [3.674, 7.267, 7.671], [6.52, 3.905, 11.132], [10.28, 2.947, 6.5], [1.098, 7.682, 11.298], [8.95, 10.206, 14.919], [4.943, 7.547, 15.174], [8.638, 5.57, 14.593], [1.038, 1.342, 12.456], [0.056, 8.493, 7.556], [9.87, 8.713, 6.103], [6.475, 2.336, 10.599], [2.276, 9.782, 13.641], [0.7, 9.213, 11.65], [4.943, 3.63, 15.968], [7.516, 6.343, 11.484], [1.005, 3.872, 12.543], [9.252, 5.818, 6.552], [8.962, 2.128, 7.038], [2.763, 7.505, 11.527], [0.217, 2.56, 13.202], [9.746, 4.379, 5.909], [3.961, 7.389, 9.266], [6.796, 8.162, 7.814], [7.65, 5.815, 6.958], [4.055, 0.388, 8.393], [0.745, 3.134, 7.815], [3.541, 10.37, 10.972], [5.219, 6.764, 22.06], [1.676, 4.409, 19.606], [5.199, 0.56, 18.291], [8.754, 5.931, 18.14], [5.218, 2.88, 23.534], [6.947, 8.499, 19.471], [3.468, 4.176, 23.164], [1.61, 0.53, 18.304], [1.719, 2.881, 23.536], [6.97, 9.427, 23.161], [10.469, 0.397, 21.775], [6.968, 2.926, 21.579], [8.633, 9.595, 19.659], [5.221, 8.132, 23.531], [5.218, 0.072, 23.586], [3.542, 4.725, 18.029], [3.467, 2.925, 21.579], [1.785, 5.914, 18.123], [3.469, 9.426, 23.161], [1.676, 9.57, 19.785], [6.966, 4.176, 23.163], [10.494, 3.28, 19.356], [6.878, 10.004, 17.802], [6.918, 2.049, 17.752], [3.469, 0.398, 21.772], [0.039, 4.619, 17.603], [8.717, 6.762, 22.061], [10.472, 8.177, 21.575], [3.475, 7.208, 18.025], [8.774, 4.374, 19.543], [10.469, 9.424, 23.162], [1.748, 1.882, 19.866], [3.47, 5.649, 21.774], [5.295, 4.382, 19.73], [5.235, 1.827, 19.879], [1.718, 6.762, 22.059], [10.478, 1.981, 17.82], [5.313, 10.161, 13.256], [6.959, 7.138, 18.033], [8.719, 8.131, 23.532], [8.718, 0.073, 23.59], [7.004, 3.261, 19.434], [1.538, 0.71, 16.277], [2.234, 5.582, 15.997], [10.47, 2.924, 21.581], [8.688, 0.546, 18.16], [10.44, 8.452, 19.486], [3.482, 3.361, 19.525], [5.226, 9.61, 19.72], [5.22, 1.513, 22.061], [3.47, 8.176, 21.577], [1.718, 5.322, 23.587], [5.218, 5.322, 23.588], [5.221, 5.916, 18.261], [1.719, 1.512, 22.063], [8.72, 2.882, 23.536], [10.157, 5.146, 14.281], [6.96, 4.656, 17.821], [8.715, 5.322, 23.59], [6.967, 5.648, 21.774], [1.726, 7.06, 19.917], [6.972, 8.177, 21.576], [1.718, 8.131, 23.53], [6.971, 0.4, 21.773], [1.72, 0.072, 23.589], [3.423, 8.516, 19.507], [10.468, 4.176, 23.165], [3.42, 10.067, 18.049], [5.208, 7.072, 19.942], [8.73, 7.062, 19.906], [8.721, 1.514, 22.064], [10.466, 5.649, 21.776], [10.117, 10.269, 13.815], [7.726, 7.526, 12.43], [0.81, 4.218, 15.709], [5.781, 10.014, 15.205], [4.783, 6.088, 15.953], [3.803, 9.162, 12.508], [0.225, 2.537, 14.827], [2.849, 10.132, 15.461], [8.688, 1.816, 19.813], [3.58, 2.126, 17.861], [4.398, 6.011, 13.024], [8.86, 8.812, 15.631], [4.139, 8.813, 15.7], [7.912, 7.665, 15.343], [10.42, 9.938, 18.066], [2.233, 3.503, 11.084], [0.187, 1.498, 16.078], [6.855, 3.493, 16.273], [0.41, 5.294, 12.921], [9.19, 2.644, 12.68], [9.179, 0.841, 16.071], [2.705, 3.245, 15.539], [8.076, 3.24, 13.342], [0.002, 7.113, 17.98]]}, "structure_after_r2SCAN": {"cell_angstrom": [10.5, 10.5, 29.0], "elements": "O O O O O O Si O O O O O Si Si O O Si O O Si O O Si Si O O O Si O Si Si O O O O O Si O O O Si O O Si Si Si O Si Si Si Si Si O O Si Si O O O O O Si O O Si O O O O O O O Hf O Hf Hf O Hf Hf Hf O Hf O O O O O O O Hf Hf O Hf Hf O O O O Hf O O O Hf O O O O Hf O O O O O Hf O O O Hf Hf Hf O Hf O O O Hf Hf O O O O O O O O O O Hf Hf O O O Hf O O Be Mg Mg O Mg O Mg O O Be O O Be O Mg Be Mg Be O O O Be O", "tags": "110111010000111101000011111101010110011010100010111110011111100110000001211121212222122121212111212211212112111221112111122221221122122221211122111111111111111111111111", "positions_angstrom": [[4.613, 1.447, 15.855], [7.736, 4.564, 14.422], [5.738, 10.232, 6.522], [4.687, 7.736, 13.51], [2.724, 5.159, 10.246], [4.935, 2.205, 10.075], [6.43, 6.566, 7.75], [4.839, 6.097, 11.454], [1.25, 0.537, 7.635], [0.655, 1.933, 5.515], [3.642, 8.702, 6.96], [6.142, 5.999, 9.272], [6.351, 5.639, 10.825], [3.484, 6.501, 10.527], [10.049, 1.396, 9.343], [6.914, 1.417, 11.684], [0.728, 7.141, 8.151], [2.292, 1.99, 9.676], [9.621, 7.134, 5.605], [8.644, 1.46, 8.49], [10.139, 5.967, 7.909], [3.02, 0.403, 5.842], [3.62, 5.3, 15.45], [1.012, 10.558, 12.799], [7.615, 0.524, 14.118], [7.437, 9.247, 12.074], [0.324, 6.898, 12.154], [3.894, 2.863, 16.197], [0.461, 9.756, 5.41], [6.831, 10.594, 12.672], [0.999, 1.764, 8.672], [3.75, 5.306, 13.828], [2.16, 6.698, 7.499], [0.938, 7.544, 9.692], [8.48, 6.554, 16.021], [4.944, 6.432, 7.036], [1.363, 0.512, 6.019], [7.586, 2.4, 9.326], [6.514, 8.503, 15.29], [7.773, 0.113, 8.263], [3.785, 1.046, 9.834], [8.379, 9.39, 6.093], [8.202, 7.266, 13.758], [7.14, 9.61, 7.15], [4.124, 10.233, 6.9], [3.674, 7.267, 7.671], [6.532, 4.021, 11.113], [10.28, 2.947, 6.5], [1.127, 7.914, 11.26], [9.038, 10.559, 14.852], [5.017, 7.965, 15.094], [8.692, 5.96, 14.545], [1.073, 1.678, 12.359], [0.056, 8.493, 7.556], [9.87, 8.713, 6.103], [6.495, 2.469, 10.531], [2.332, 10.144, 13.596], [0.819, 9.487, 11.568], [4.95, 4.083, 15.888], [7.454, 6.497, 11.52], [0.962, 4.185, 12.455], [9.252, 5.818, 6.552], [8.962, 2.128, 7.038], [2.763, 7.622, 11.522], [0.216, 2.878, 13.143], [9.746, 4.379, 5.909], [3.961, 7.389, 9.266], [6.796, 8.162, 7.814], [7.65, 5.815, 6.958], [4.055, 0.388, 8.393], [0.745, 3.134, 7.815], [3.601, 10.519, 10.976], [5.266, 7.413, 21.983], [1.721, 4.996, 19.519], [5.254, 1.116, 18.232], [8.797, 6.481, 18.084], [5.265, 3.529, 23.457], [6.994, 9.07, 19.377], [3.516, 4.825, 23.087], [1.676, 1.087, 18.244], [1.766, 3.529, 23.459], [7.017, 10.076, 23.084], [10.516, 1.046, 21.698], [7.016, 3.575, 21.502], [8.658, 10.201, 19.56], [5.268, 8.781, 23.454], [5.266, 0.721, 23.509], [3.595, 5.242, 17.904], [3.514, 3.574, 21.502], [1.816, 6.474, 18.045], [3.516, 10.075, 23.084], [1.734, 10.165, 19.722], [7.014, 4.825, 23.087], [10.527, 3.844, 19.263], [6.906, 10.54, 17.662], [6.98, 2.589, 17.684], [3.516, 1.047, 21.695], [0.052, 5.146, 17.552], [8.764, 7.411, 21.985], [10.519, 8.825, 21.498], [3.512, 7.74, 17.965], [8.811, 4.967, 19.492], [10.516, 10.073, 23.086], [1.783, 2.48, 19.779], [3.517, 6.298, 21.698], [5.321, 4.982, 19.672], [5.294, 2.43, 19.799], [1.765, 7.411, 21.982], [10.527, 2.518, 17.699], [5.355, 10.486, 13.281], [7.002, 7.678, 17.959], [8.766, 8.78, 23.456], [8.765, 0.722, 23.514], [7.041, 3.838, 19.366], [1.619, 1.176, 16.209], [2.218, 6.093, 15.959], [10.517, 3.573, 21.505], [8.733, 1.106, 18.069], [10.492, 9.027, 19.408], [3.521, 3.937, 19.438], [5.289, 10.209, 19.656], [5.267, 2.162, 21.984], [3.517, 8.824, 21.5], [1.766, 5.971, 23.51], [5.265, 5.971, 23.511], [5.259, 6.473, 18.201], [1.766, 2.161, 21.986], [8.767, 3.53, 23.459], [10.196, 5.498, 14.249], [6.976, 5.194, 17.763], [8.762, 5.971, 23.513], [7.014, 6.297, 21.697], [1.767, 7.669, 19.837], [7.019, 8.826, 21.499], [1.765, 8.779, 23.453], [7.018, 1.049, 21.696], [1.767, 0.72, 23.512], [3.474, 9.084, 19.426], [10.515, 4.825, 23.088], [3.481, 10.589, 17.964], [5.251, 7.686, 19.859], [8.77, 7.677, 19.825], [8.768, 2.162, 21.988], [10.514, 6.297, 21.699], [10.181, 10.598, 13.714], [7.702, 7.762, 12.364], [0.832, 4.641, 15.698], [5.87, 10.433, 15.238], [4.811, 6.541, 15.915], [3.879, 9.426, 12.549], [0.293, 2.92, 14.752], [2.91, 10.548, 15.418], [8.756, 2.418, 19.719], [3.628, 2.628, 17.812], [4.376, 6.352, 13.008], [8.963, 9.174, 15.582], [4.212, 9.231, 15.615], [7.984, 8.061, 15.266], [10.48, 10.497, 18.004], [2.164, 3.567, 11.056], [0.246, 1.92, 16.001], [6.847, 4.033, 16.224], [0.421, 5.604, 12.869], [9.173, 2.916, 12.661], [9.256, 1.236, 15.966], [2.682, 3.732, 15.585], [8.126, 3.621, 13.324], [0.044, 7.657, 17.916]]}, "run_times": ["melt and quench of 2 cells with the learned potential PET-MAD, 64 runs (168 atoms): 2,767 to 6,503 s each on 4 vCPUs (AMD EPYC, Intel Xeon).", "r²SCAN relaxation, 128 runs (168 atoms): 121 to 727 s each on 16 vCPUs (AMD EPYC, Intel Xeon).", "HSE06 single point, 4 runs (168 atoms): 395 to 955 s each on 16 vCPUs (AMD EPYC, Intel Xeon)."]}